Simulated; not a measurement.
{"formula": "Ba3CuGa2", "space_group": "C2/c", "property": "plasma frequency and Fermi velocity", "method": {"name": "r²SCAN", "program": "The DFT code and BoltzTraP2 26.3.1", "known_error": "In our tests on 28 metals, its plasma frequencies missed the measured ones by 13% in the median and were mostly too high, most of all in the magnets Fe and FeSn, at 1.7 and 2.6 times the measured."}, "notes": ["BoltzTraP2 interpolated the bands from 1178 irreducible k-points. The sums over the Fermi surface are at 300 K, without spin–orbit coupling. The plasma frequency is Drude's, unscreened. All electrons are taken to have one mean free path λ, which isn't calculated. Correlations that make electrons heavier are left out."], "values": {"plasma_frequency_eV": 2.22, "rms_fermi_velocity_1e5_m_per_s": 3.0, "resistivity_times_mean_free_path_1e-16_ohm_m2": 32.5, "lowest_plasma_frequency_eV": 1.45, "highest_plasma_frequency_eV": 2.99, "resistivity_times_mean_free_path_along_best_axis_1e-16_ohm_m2": 18.9, "resistivity_times_mean_free_path_along_worst_axis_1e-16_ohm_m2": 66.3}, "structure": {"cell": {"a": 10.624, "b": 10.839, "c": 7.072, "beta": 100.94}, "sites": [["Ba", "4e", 0, 0.0911, 0.25], ["Ba", "8f", 0.1619, 0.3982, 0.0723], ["Cu", "4e", 0, 0.7862, 0.25], ["Ga", "8f", 0.1651, 0.2865, 0.5873]], "relaxed_in": "r²SCAN", "starting_structure": "a calculated one from the Alexandria database"}, "ground_state": {"method": "r²SCAN", "program": "dft", "energy_above_hull_meV_per_atom": 27, "magnetic_order": "none"}, "notes_on_the_results": {"notes": ["The plasma frequency is 2.99 eV at 4° from [10−1], 1.92 at 27° from the normal to the ab plane and 1.45 along b, with a root mean square of 2.22. On their own k-mesh, these sums have 0.69 states per eV and atom at the Fermi level.", "The resistivity times λ is 18.9 × 10⁻¹⁶ Ω m² at 3° from [10−1], 41.3 at 26° from [101] and 66.3 along b, with a harmonic mean of 32.5."]}, "run_times": {"this_property": ["r²SCAN single point with band energies, 7 runs (12 atoms, 120 k-points): from 17 s (bands at 60 k-points) to 65 s (bands at 1,178 k-points) on 16 vCPUs (AMD EPYC), summing to 4.0 min.", "BoltzTraP2, band interpolation and Boltzmann transport, 4 runs (12 atoms, 6 bands): from 2 s (60 irreducible k-points) to 7 s (1,178 irreducible k-points) on 4 vCPUs (AMD EPYC), summing to 14 s.", "Together these used 65 vCPU-minutes."]}}